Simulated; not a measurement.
{"material": "amorphous Be₀.₉Ta₀.₁O₁.₁₅ on 4H-SiC", "family": "amorphous insulators on GaN and silicon carbide", "design": {"channel": "4H-SiC", "host": "Be", "guest": "Ta", "share": 0.1, "nitrogen": 0}, "what": "one periodic stack of amorphous Be₀.₉Ta₀.₁O₁.₁₅ and 4H-SiC(0001), with two interfaces", "formula": "Be54Ta6C120H24O81Si120", "method": "Quenched from the melt with the learned potential PET-MAD, and partly relaxed in r²SCAN with the channel's inner planes held. The barriers use this stack's line-up, HSE06 edges for the channel, and dielectric-dependent PBE0 edges for the vibrating glass. The channel is two mirrored halves, whose backs are capped with hydrogen and face each other across a gap.", "check_against_measurements": {"summary": "Barriers for holes were compared with 18 photoemission values from three groups, mostly of simple oxides on GaN. A change of insulator within one group's values was 0.63 eV off, against 1.03 eV for predicting no change, but among the metal oxides alone it was hardly better than predicting no change. Barriers for electrons failed the same check (1.6 eV off, no better than no change), and oxynitrides, the interface's own dipole and the other properties are unchecked.", "properties": {"barrier for holes": {"bar": "missed, with an error in a change of 0.63 eV, where 0.5 was allowed and predicting no change gives 1.03", "least_change_taken_as_resolved": "0.65 eV"}}, "failed": {"barrier for electrons": "an error in a change of 1.63 eV, against a bar of 0.50 and 1.60 for predicting no change"}}, "known_limit": "Against 12 measured cases on GaN and SiC, ten of this method's conduction edges were within about 0.8 eV, as often high as low. MgO's was about 3 eV too low, and that of an oxide of Al and Ti 1.5 eV too high. So a change in the barrier for electrons between insulators was no better than predicting none.", "caveats": ["By our own rule, a cell is partly crystallised if its cations' strongest Bragg peak is over half a perfect crystal's. Glassy ones have 0.15 to 0.4 of it, and some lie between.", "The hybrid's gaps of these glasses can miss those of real films by about 2 eV either way. Silica's is 9.9 eV against a measured 8.9 (Afanas'ev and Stesmans, 2000), and MgO's barriers on GaN are 2.3 eV for holes and 0.1 for electrons, against a measured 1.2 and 2.8 (Supardan and colleagues, 2019)."], "quench_ps": 14.4, "partly_crystallised": false, "strongest_bragg_peak_of_the_cations": 0.226, "barriers_ev": {"electrons": 1.984, "holes": 2.463}, "r2scan_gap_at_one_k_point_ev": 2.377, "largest_force_left_ev_angstrom": 0.17, "structure_from_learned_potential": {"lattice_angstrom": [[9.228, 5.328, 0.0], [-9.228, 5.328, 0.0], [0.0, 0.0, 43.845]], "sites_fractional": [["Si", 0.9901, 0.4986, 0.6233], ["Si", 0.1602, 0.8316, 0.6247], ["Si", 0.9999, 0.0006, 0.6262], ["Si", 0.1563, 0.342, 0.6253], ["Si", 0.329, 0.6735, 0.6256], ["Si", 0.3229, 0.1745, 0.6259], ["Si", 0.492, 0.5034, 0.6259], ["Si", 0.6611, 0.834, 0.6234], ["Si", 0.494, 0.0052, 0.6247], ["Si", 0.662, 0.3391, 0.6248], ["Si", 0.8329, 0.6686, 0.6233], ["Si", 0.8229, 0.1631, 0.6261], ["C", 0.161, 0.6658, 0.6104], ["C", 0.3264, 0.0042, 0.6121], ["C", 0.1584, 0.1722, 0.611], ["C", 0.3288, 0.5054, 0.6112], ["C", 0.4956, 0.8383, 0.6103], ["C", 0.4939, 0.3365, 0.6119], ["C", 0.6622, 0.6661, 0.6111], ["C", 0.8313, 0.0009, 0.6119], ["C", 0.6614, 0.1702, 0.6113], ["C", 0.8271, 0.5008, 0.6091], ["C", 0.9977, 0.8359, 0.6098], ["C", 0.9873, 0.3305, 0.6102], ["Si", 0.1659, 0.6663, 0.5675], ["Si", 0.3319, 0.0009, 0.5681], ["Si", 0.165, 0.1676, 0.568], ["Si", 0.3328, 0.5011, 0.5679], ["Si", 0.499, 0.8341, 0.5674], ["Si", 0.4988, 0.3339, 0.568], ["Si", 0.6656, 0.666, 0.5676], ["Si", 0.8338, 0.0007, 0.5681], ["Si", 0.6663, 0.1675, 0.5678], ["Si", 0.8324, 0.4999, 0.5668], ["Si", 0.9999, 0.8341, 0.5673], ["Si", 0.9974, 0.3321, 0.5675], ["C", 0.1667, 0.5, 0.5534], ["C", 0.3333, 0.8333, 0.5534], ["C", 0.1667, 1.0, 0.5534], ["C", 0.3333, 0.3333, 0.5534], ["C", 0.5, 0.6667, 0.5534], ["C", 0.5, 0.1667, 0.5534], ["C", 0.6667, 0.5, 0.5534], ["C", 0.8333, 0.8333, 0.5534], ["C", 0.6667, 1.0, 0.5534], ["C", 0.8333, 0.3333, 0.5534], ["C", 0.0, 0.6667, 0.5534], ["C", 0.0, 0.1667, 0.5534], ["Si", 0.1667, 0.5, 0.5102], ["Si", 0.3333, 0.8333, 0.5102], ["Si", 0.1667, 1.0, 0.5102], ["Si", 0.3333, 0.3333, 0.5102], ["Si", 0.5, 0.6667, 0.5102], ["Si", 0.5, 0.1667, 0.5102], ["Si", 0.6667, 0.5, 0.5102], ["Si", 0.8333, 0.8333, 0.5102], ["Si", 0.6667, 1.0, 0.5102], ["Si", 0.8333, 0.3333, 0.5102], ["Si", 0.0, 0.6667, 0.5102], ["Si", 0.0, 0.1667, 0.5102], ["C", 0.1667, 0.6667, 0.4958], ["C", 0.3333, 0.0, 0.4958], ["C", 0.1667, 0.1667, 0.4958], ["C", 0.3333, 0.5, 0.4958], ["C", 0.5, 0.8333, 0.4958], ["C", 0.5, 0.3333, 0.4958], ["C", 0.6667, 0.6667, 0.4958], ["C", 0.8333, 0.0, 0.4958], ["C", 0.6667, 0.1667, 0.4958], ["C", 0.8333, 0.5, 0.4958], ["C", 0.0, 0.8333, 0.4958], ["C", 0.0, 0.3333, 0.4958], ["Si", 0.1667, 0.6667, 0.4527], ["Si", 0.3333, 0.0, 0.4527], ["Si", 0.1667, 0.1667, 0.4527], ["Si", 0.3333, 0.5, 0.4527], ["Si", 0.5, 0.8333, 0.4527], ["Si", 0.5, 0.3333, 0.4527], ["Si", 0.6667, 0.6667, 0.4527], ["Si", 0.8333, 0.0, 0.4527], ["Si", 0.6667, 0.1667, 0.4527], ["Si", 0.8333, 0.5, 0.4527], ["Si", 0.0, 0.8333, 0.4527], ["Si", 0.0, 0.3333, 0.4527], ["C", 1.0, 0.5, 0.4385], ["C", 0.1667, 0.8333, 0.4385], ["C", 0.0, 0.0, 0.4385], ["C", 0.1667, 0.3333, 0.4385], ["C", 0.3333, 0.6667, 0.4385], ["C", 0.3333, 0.1667, 0.4385], ["C", 0.5, 0.5, 0.4385], ["C", 0.6667, 0.8333, 0.4385], ["C", 0.5, 1.0, 0.4385], ["C", 0.6667, 0.3333, 0.4385], ["C", 0.8333, 0.6667, 0.4385], ["C", 0.8333, 0.1667, 0.4385], ["Si", 1.0, 0.5, 0.3953], ["Si", 0.1667, 0.8333, 0.3953], ["Si", 0.0, 0.0, 0.3953], ["Si", 0.1667, 0.3333, 0.3953], ["Si", 0.3333, 0.6667, 0.3953], ["Si", 0.3333, 0.1667, 0.3953], ["Si", 0.5, 0.5, 0.3953], ["Si", 0.6667, 0.8333, 0.3953], ["Si", 0.5, 1.0, 0.3953], ["Si", 0.6667, 0.3333, 0.3953], ["Si", 0.8333, 0.6667, 0.3953], ["Si", 0.8333, 0.1667, 0.3953], ["C", 0.1667, 0.6667, 0.3809], ["C", 0.3333, 0.0, 0.3809], ["C", 0.1667, 0.1667, 0.3809], ["C", 0.3333, 0.5, 0.3809], ["C", 0.5, 0.8333, 0.3809], ["C", 0.5, 0.3333, 0.3809], ["C", 0.6667, 0.6667, 0.3809], ["C", 0.8333, 0.0, 0.3809], ["C", 0.6667, 0.1667, 0.3809], ["C", 0.8333, 0.5, 0.3809], ["C", 0.0, 0.8333, 0.3809], ["C", 0.0, 0.3333, 0.3809], ["H", 0.1667, 0.6667, 0.3565], ["H", 0.3333, 0.0, 0.3565], ["H", 0.1667, 0.1667, 0.3565], ["H", 0.3333, 0.5, 0.3565], ["H", 0.5, 0.8333, 0.3565], ["H", 0.5, 0.3333, 0.3565], ["H", 0.6667, 0.6667, 0.3565], ["H", 0.8333, 0.0, 0.3565], ["H", 0.6667, 0.1667, 0.3565], ["H", 0.8333, 0.5, 0.3565], ["H", 0.0, 0.8333, 0.3565], ["H", 0.0, 0.3333, 0.3565], ["Si", 0.0063, 0.5043, 0.0009], ["Si", 0.1721, 0.8305, 0.0012], ["Si", 0.0096, 0.9972, 0.9991], ["Si", 0.1671, 0.3246, 0.9987], ["Si", 0.3336, 0.6648, 0.9996], ["Si", 0.3379, 0.1617, 0.9997], ["Si", 0.5032, 0.4994, 0.9993], ["Si", 0.6718, 0.8309, 0.9995], ["Si", 0.5093, 0.0068, 0.0001], ["Si", 0.6792, 0.3369, 0.9994], ["Si", 0.8434, 0.6668, 0.9991], ["Si", 0.8396, 0.1689, 0.0004], ["C", 0.1709, 0.6667, 0.016], ["C", 0.3388, 0.9982, 0.0147], ["C", 0.1725, 0.1641, 0.0144], ["C", 0.3345, 0.496, 0.0131], ["C", 0.5053, 0.8345, 0.013], ["C", 0.5056, 0.3319, 0.0124], ["C", 0.6725, 0.6649, 0.0136], ["C", 0.8403, 0.9997, 0.0126], ["C", 0.6744, 0.1691, 0.0151], ["C", 0.8388, 0.5017, 0.0151], ["C", 0.0051, 0.8324, 0.0147], ["C", 0.0063, 0.3348, 0.0139], ["Si", 0.1671, 0.6667, 0.0581], ["Si", 0.3341, 0.9997, 0.0576], ["Si", 0.1677, 0.1663, 0.0573], ["Si", 0.333, 0.499, 0.0568], ["Si", 0.5008, 0.8336, 0.0568], ["Si", 0.501, 0.3332, 0.0567], ["Si", 0.6678, 0.6663, 0.057], ["Si", 0.8346, 0.9998, 0.0568], ["Si", 0.668, 0.1673, 0.0577], ["Si", 0.8341, 0.5005, 0.0576], ["Si", 0.0006, 0.8331, 0.0575], ["Si", 0.0015, 0.3339, 0.0572], ["C", 0.1667, 0.5, 0.0717], ["C", 0.3333, 0.8333, 0.0717], ["C", 0.1667, 1.0, 0.0717], ["C", 0.3333, 0.3333, 0.0717], ["C", 0.5, 0.6667, 0.0717], ["C", 0.5, 0.1667, 0.0717], ["C", 0.6667, 0.5, 0.0717], ["C", 0.8333, 0.8333, 0.0717], ["C", 0.6667, 1.0, 0.0717], ["C", 0.8333, 0.3333, 0.0717], ["C", 0.0, 0.6667, 0.0717], ["C", 0.0, 0.1667, 0.0717], ["Si", 0.1667, 0.5, 0.1149], ["Si", 0.3333, 0.8333, 0.1149], ["Si", 0.1667, 1.0, 0.1149], ["Si", 0.3333, 0.3333, 0.1149], ["Si", 0.5, 0.6667, 0.1149], ["Si", 0.5, 0.1667, 0.1149], ["Si", 0.6667, 0.5, 0.1149], ["Si", 0.8333, 0.8333, 0.1149], ["Si", 0.6667, 1.0, 0.1149], ["Si", 0.8333, 0.3333, 0.1149], ["Si", 0.0, 0.6667, 0.1149], ["Si", 0.0, 0.1667, 0.1149], ["C", 0.1667, 0.6667, 0.1292], ["C", 0.3333, 0.0, 0.1292], ["C", 0.1667, 0.1667, 0.1292], ["C", 0.3333, 0.5, 0.1292], ["C", 0.5, 0.8333, 0.1292], ["C", 0.5, 0.3333, 0.1292], ["C", 0.6667, 0.6667, 0.1292], ["C", 0.8333, 0.0, 0.1292], ["C", 0.6667, 0.1667, 0.1292], ["C", 0.8333, 0.5, 0.1292], ["C", 0.0, 0.8333, 0.1292], ["C", 0.0, 0.3333, 0.1292], ["Si", 0.1667, 0.6667, 0.1723], ["Si", 0.3333, 0.0, 0.1723], ["Si", 0.1667, 0.1667, 0.1723], ["Si", 0.3333, 0.5, 0.1723], ["Si", 0.5, 0.8333, 0.1723], ["Si", 0.5, 0.3333, 0.1723], ["Si", 0.6667, 0.6667, 0.1723], ["Si", 0.8333, 0.0, 0.1723], ["Si", 0.6667, 0.1667, 0.1723], ["Si", 0.8333, 0.5, 0.1723], ["Si", 0.0, 0.8333, 0.1723], ["Si", 0.0, 0.3333, 0.1723], ["C", 1.0, 0.5, 0.1865], ["C", 0.1667, 0.8333, 0.1865], ["C", 0.0, 0.0, 0.1865], ["C", 0.1667, 0.3333, 0.1865], ["C", 0.3333, 0.6667, 0.1865], ["C", 0.3333, 0.1667, 0.1865], ["C", 0.5, 0.5, 0.1865], ["C", 0.6667, 0.8333, 0.1865], ["C", 0.5, 1.0, 0.1865], ["C", 0.6667, 0.3333, 0.1865], ["C", 0.8333, 0.6667, 0.1865], ["C", 0.8333, 0.1667, 0.1865], ["Si", 1.0, 0.5, 0.2297], ["Si", 0.1667, 0.8333, 0.2297], ["Si", 0.0, 0.0, 0.2297], ["Si", 0.1667, 0.3333, 0.2297], ["Si", 0.3333, 0.6667, 0.2297], ["Si", 0.3333, 0.1667, 0.2297], ["Si", 0.5, 0.5, 0.2297], ["Si", 0.6667, 0.8333, 0.2297], ["Si", 0.5, 1.0, 0.2297], ["Si", 0.6667, 0.3333, 0.2297], ["Si", 0.8333, 0.6667, 0.2297], ["Si", 0.8333, 0.1667, 0.2297], ["C", 0.1667, 0.6667, 0.2441], ["C", 0.3333, 0.0, 0.2441], ["C", 0.1667, 0.1667, 0.2441], ["C", 0.3333, 0.5, 0.2441], ["C", 0.5, 0.8333, 0.2441], ["C", 0.5, 0.3333, 0.2441], ["C", 0.6667, 0.6667, 0.2441], ["C", 0.8333, 0.0, 0.2441], ["C", 0.6667, 0.1667, 0.2441], ["C", 0.8333, 0.5, 0.2441], ["C", 0.0, 0.8333, 0.2441], ["C", 0.0, 0.3333, 0.2441], ["H", 0.1667, 0.6667, 0.2685], ["H", 0.3333, 0.0, 0.2685], ["H", 0.1667, 0.1667, 0.2685], ["H", 0.3333, 0.5, 0.2685], ["H", 0.5, 0.8333, 0.2685], ["H", 0.5, 0.3333, 0.2685], ["H", 0.6667, 0.6667, 0.2685], ["H", 0.8333, 0.0, 0.2685], ["H", 0.6667, 0.1667, 0.2685], ["H", 0.8333, 0.5, 0.2685], ["H", 0.0, 0.8333, 0.2685], ["H", 0.0, 0.3333, 0.2685], ["Be", 0.132, 0.622, 0.7308], ["Be", 0.0417, 0.7017, 0.8311], ["O", 0.35, 0.9599, 0.9152], ["O", 0.353, 0.288, 0.8539], ["Be", 0.3671, 0.0132, 0.9478], ["Be", 0.2002, 0.4192, 0.7193], ["O", 0.9609, 0.9703, 0.876], ["Ta", 0.4103, 0.2743, 0.8907], ["O", 0.1049, 0.8843, 0.7643], ["Be", 0.625, 0.3858, 0.6944], ["O", 0.7128, 0.1902, 0.9134], ["Be", 0.9753, 0.1234, 0.7916], ["O", 0.0444, 0.8545, 0.9125], ["O", 0.4472, 0.0476, 0.8267], ["O", 0.6447, 0.3422, 0.8187], ["O", 0.4977, 0.0175, 0.6625], ["Be", 0.8776, 0.5695, 0.881], ["Be", 0.9977, 0.8169, 0.6765], ["Be", 0.7808, 0.197, 0.766], ["O", 0.9646, 0.781, 0.7108], ["Ta", 0.0459, 0.3524, 0.8437], ["O", 0.1403, 0.3719, 0.6606], ["O", 0.5195, 0.4738, 0.901], ["Be", 0.8586, 0.5052, 0.9459], ["Be", 0.1814, 0.0655, 0.7766], ["O", 0.6481, 0.824, 0.6601], ["Be", 0.4566, 0.5286, 0.7982], ["Be", 0.8559, 0.3342, 0.9026], ["O", 0.459, 0.0577, 0.7229], ["O", 0.0114, 0.5253, 0.9637], ["Ta", 0.5864, 0.6654, 0.932], ["O", 0.8584, 0.6663, 0.6602], ["O", 0.6684, 0.8134, 0.9621], ["Be", 0.6584, 0.5897, 0.7734], ["Be", 0.9795, 0.5017, 0.7873], ["Be", 0.4802, 0.9296, 0.8442], ["Be", 0.9599, 0.6944, 0.7743], ["O", 0.3223, 0.1377, 0.9619], ["O", 0.8406, 0.374, 0.7708], ["Be", 0.7739, 0.4497, 0.7458], ["O", 0.5016, 0.5099, 0.962], ["Be", 0.3553, 0.3282, 0.6871], ["Be", 0.9036, 0.8408, 0.8979], ["Be", 0.6934, 0.1883, 0.9479], ["Be", 0.5839, 0.172, 0.7445], ["O", 0.549, 0.8944, 0.8081], ["O", 0.2493, 0.7701, 0.716], ["O", 0.205, 0.2712, 0.707], ["O", 0.8252, 0.104, 0.785], ["Be", 0.1926, 0.8136, 0.7804], ["O", 0.1366, 0.2768, 0.9615], ["O", 0.9718, 0.4915, 0.6611], ["Be", 0.9947, 0.273, 0.9457], ["Be", 0.6691, 0.3016, 0.7864], ["O", 0.1978, 0.0239, 0.7089], ["O", 0.7927, 0.1384, 0.6641], ["Be", 0.68, 0.7467, 0.8297], ["Be", 0.544, 0.2087, 0.8391], ["O", 0.4999, 0.4908, 0.761], ["O", 0.8044, 0.6182, 0.758], ["O", 0.1725, 0.6449, 0.9139], ["Be", 0.1292, 0.4881, 0.9028], ["O", 0.6282, 0.6237, 0.8055], ["O", 0.8554, 0.4846, 0.9105], ["O", 0.3047, 0.199, 0.6622], ["O", 0.8004, 0.9062, 0.8228], ["O", 0.2157, 0.3961, 0.755], ["Be", 0.1791, 0.1424, 0.9472], ["Be", 0.3638, 0.895, 0.7351], ["O", 0.2232, 0.1596, 0.9107], ["O", 0.3309, 0.6972, 0.663], ["O", 0.1842, 0.4579, 0.8717], ["O", 0.0749, 0.6375, 0.7637], ["Be", 0.6501, 0.6076, 0.8765], ["O", 0.6113, 0.3312, 0.7538], ["O", 0.1715, 0.8247, 0.9631], ["Be", 0.1935, 0.2366, 0.746], ["O", 0.7499, 0.719, 0.9069], ["O", 0.3811, 0.623, 0.7817], ["O", 0.841, 0.1835, 0.963], ["O", 0.0167, 0.1656, 0.8297], ["O", 0.0303, 0.6722, 0.8655], ["Ta", 0.638, 0.0534, 0.6938], ["O", 0.0718, 0.1194, 0.7673], ["Be", 0.0894, 0.8977, 0.7288], ["O", 0.0958, 0.482, 0.7123], ["O", 0.3637, 0.8725, 0.7712], ["Be", 0.7215, 0.9726, 0.8051], ["Be", 0.2491, 0.7669, 0.6807], ["Be", 0.1186, 0.0077, 0.8892], ["Be", 0.1586, 0.1084, 0.6855], ["Be", 0.1727, 0.6565, 0.9498], ["O", 0.4784, 0.5084, 0.6641], ["O", 0.4727, 0.3193, 0.7078], ["O", 0.2368, 0.0999, 0.8102], ["O", 0.1728, 0.8226, 0.8152], ["O", 0.5206, 0.0473, 0.9633], ["O", 0.5346, 0.2045, 0.8756], ["O", 0.8714, 0.6709, 0.9616], ["O", 0.3231, 0.1936, 0.7531], ["Be", 0.4917, 0.005, 0.7952], ["Be", 0.8136, 0.6593, 0.721], ["O", 0.3424, 0.8003, 0.8602], ["O", 0.1504, 0.8151, 0.6622], ["O", 0.5986, 0.9751, 0.8696], ["Ta", 0.536, 0.6859, 0.6924], ["O", 0.0349, 0.9886, 0.9616], ["Be", 0.4719, 0.3413, 0.7469], ["Be", 0.8421, 0.5142, 0.6748], ["Ta", 0.2212, 0.8143, 0.8878], ["O", 0.7287, 0.1815, 0.7265], ["O", 0.6768, 0.6759, 0.712], ["O", 0.751, 0.561, 0.86], ["Be", 0.4258, 0.7788, 0.7874], ["Be", 0.7563, 0.5038, 0.8282], ["Be", 0.2823, 0.2521, 0.8214], ["O", 0.2148, 0.9777, 0.8657], ["O", 0.3739, 0.5663, 0.7166], ["Be", 0.3494, 0.1303, 0.7218], ["O", 0.0207, 0.9841, 0.6633], ["O", 0.5703, 0.8737, 0.7116], ["O", 0.3054, 0.398, 0.8094], ["O", 0.6107, 0.1341, 0.7775], ["Be", 0.9221, 0.0065, 0.8453], ["O", 0.6791, 0.3667, 0.6622], ["O", 0.7138, 0.3471, 0.9625], ["Be", 0.0276, 0.8329, 0.9483], ["Be", 0.5555, 0.8104, 0.8779], ["Be", 0.6067, 0.1022, 0.8889], ["O", 0.0834, 0.4541, 0.8055], ["Be", 0.2248, 0.4571, 0.7888], ["O", 0.914, 0.5957, 0.8087], ["Be", 0.2557, 0.9857, 0.8298], ["Be", 0.381, 0.5314, 0.7515], ["O", 0.6013, 0.7111, 0.8598], ["O", 0.3098, 0.6601, 0.9636], ["Be", 0.0684, 0.442, 0.6789], ["O", 0.8842, 0.3313, 0.8616], ["O", 0.0046, 0.3473, 0.9163], ["O", 0.78, 0.491, 0.7092], ["O", 0.4937, 0.7356, 0.9098]]}, "structure_after_r2scan": {"lattice_angstrom": [[9.228, 5.328, 0.0], [-9.228, 5.328, 0.0], [0.0, 0.0, 43.845]], "sites_fractional": [["Si", 0.9914, 0.4979, 0.6234], ["Si", 0.1604, 0.8298, 0.625], ["Si", 0.9992, 0.9978, 0.6263], ["Si", 0.1579, 0.3399, 0.6254], ["Si", 0.3287, 0.6709, 0.6256], ["Si", 0.3232, 0.1722, 0.6266], ["Si", 0.495, 0.5065, 0.6248], ["Si", 0.6628, 0.8384, 0.6255], ["Si", 0.4959, 0.0054, 0.6246], ["Si", 0.6623, 0.3384, 0.6245], ["Si", 0.8329, 0.6671, 0.6234], ["Si", 0.8267, 0.1647, 0.6255], ["C", 0.1616, 0.6652, 0.6105], ["C", 0.3273, 0.0031, 0.6125], ["C", 0.1591, 0.17, 0.6114], ["C", 0.3289, 0.5039, 0.6108], ["C", 0.4966, 0.8375, 0.6109], ["C", 0.4938, 0.3361, 0.612], ["C", 0.6652, 0.6713, 0.6116], ["C", 0.832, 0.0004, 0.612], ["C", 0.6628, 0.1701, 0.611], ["C", 0.828, 0.5001, 0.609], ["C", 0.9981, 0.8343, 0.61], ["C", 0.9903, 0.3314, 0.6101], ["Si", 0.1659, 0.6661, 0.5675], ["Si", 0.332, 0.0006, 0.5683], ["Si", 0.1649, 0.1671, 0.5682], ["Si", 0.3323, 0.5006, 0.5678], ["Si", 0.4994, 0.8338, 0.5678], ["Si", 0.4985, 0.3335, 0.5681], ["Si", 0.6666, 0.6678, 0.5678], ["Si", 0.8336, 1.0, 0.5681], ["Si", 0.6664, 0.1675, 0.5677], ["Si", 0.8326, 0.4997, 0.5668], ["Si", 1.0, 0.8337, 0.5674], ["Si", 0.9979, 0.3323, 0.5674], ["C", 0.1667, 0.5, 0.5534], ["C", 0.3333, 0.8333, 0.5534], ["C", 0.1667, 1.0, 0.5534], ["C", 0.3333, 0.3333, 0.5534], ["C", 0.5, 0.6667, 0.5534], ["C", 0.5, 0.1667, 0.5534], ["C", 0.6667, 0.5, 0.5534], ["C", 0.8333, 0.8333, 0.5534], ["C", 0.6667, 1.0, 0.5534], ["C", 0.8333, 0.3333, 0.5534], ["C", 0.0, 0.6667, 0.5534], ["C", 0.0, 0.1667, 0.5534], ["Si", 0.1667, 0.5, 0.5102], ["Si", 0.3333, 0.8333, 0.5102], ["Si", 0.1667, 1.0, 0.5102], ["Si", 0.3333, 0.3333, 0.5102], ["Si", 0.5, 0.6667, 0.5102], ["Si", 0.5, 0.1667, 0.5102], ["Si", 0.6667, 0.5, 0.5102], ["Si", 0.8333, 0.8333, 0.5102], ["Si", 0.6667, 1.0, 0.5102], ["Si", 0.8333, 0.3333, 0.5102], ["Si", 0.0, 0.6667, 0.5102], ["Si", 0.0, 0.1667, 0.5102], ["C", 0.1667, 0.6667, 0.4958], ["C", 0.3333, 0.0, 0.4958], ["C", 0.1667, 0.1667, 0.4958], ["C", 0.3333, 0.5, 0.4958], ["C", 0.5, 0.8333, 0.4958], ["C", 0.5, 0.3333, 0.4958], ["C", 0.6667, 0.6667, 0.4958], ["C", 0.8333, 0.0, 0.4958], ["C", 0.6667, 0.1667, 0.4958], ["C", 0.8333, 0.5, 0.4958], ["C", 0.0, 0.8333, 0.4958], ["C", 0.0, 0.3333, 0.4958], ["Si", 0.1667, 0.6667, 0.4527], ["Si", 0.3333, 0.0, 0.4527], ["Si", 0.1667, 0.1667, 0.4527], ["Si", 0.3333, 0.5, 0.4527], ["Si", 0.5, 0.8333, 0.4527], ["Si", 0.5, 0.3333, 0.4527], ["Si", 0.6667, 0.6667, 0.4527], ["Si", 0.8333, 0.0, 0.4527], ["Si", 0.6667, 0.1667, 0.4527], ["Si", 0.8333, 0.5, 0.4527], ["Si", 0.0, 0.8333, 0.4527], ["Si", 0.0, 0.3333, 0.4527], ["C", 1.0, 0.5, 0.4385], ["C", 0.1667, 0.8333, 0.4385], ["C", 0.0, 0.0, 0.4385], ["C", 0.1667, 0.3333, 0.4385], ["C", 0.3333, 0.6667, 0.4385], ["C", 0.3333, 0.1667, 0.4385], ["C", 0.5, 0.5, 0.4385], ["C", 0.6667, 0.8333, 0.4385], ["C", 0.5, 1.0, 0.4385], ["C", 0.6667, 0.3333, 0.4385], ["C", 0.8333, 0.6667, 0.4385], ["C", 0.8333, 0.1667, 0.4385], ["Si", 1.0, 0.5, 0.3953], ["Si", 0.1667, 0.8333, 0.3953], ["Si", 0.0, 0.0, 0.3953], ["Si", 0.1667, 0.3333, 0.3953], ["Si", 0.3333, 0.6667, 0.3953], ["Si", 0.3333, 0.1667, 0.3953], ["Si", 0.5, 0.5, 0.3953], ["Si", 0.6667, 0.8333, 0.3953], ["Si", 0.5, 1.0, 0.3953], ["Si", 0.6667, 0.3333, 0.3953], ["Si", 0.8333, 0.6667, 0.3953], ["Si", 0.8333, 0.1667, 0.3953], ["C", 0.1667, 0.6667, 0.3809], ["C", 0.3333, 0.0, 0.3809], ["C", 0.1667, 0.1667, 0.3809], ["C", 0.3333, 0.5, 0.3809], ["C", 0.5, 0.8333, 0.3809], ["C", 0.5, 0.3333, 0.3809], ["C", 0.6667, 0.6667, 0.3809], ["C", 0.8333, 0.0, 0.3809], ["C", 0.6667, 0.1667, 0.3809], ["C", 0.8333, 0.5, 0.3809], ["C", 0.0, 0.8333, 0.3809], ["C", 0.0, 0.3333, 0.3809], ["H", 0.1667, 0.6667, 0.3565], ["H", 0.3333, 0.0, 0.3565], ["H", 0.1667, 0.1667, 0.3565], ["H", 0.3333, 0.5, 0.3565], ["H", 0.5, 0.8333, 0.3565], ["H", 0.5, 0.3333, 0.3565], ["H", 0.6667, 0.6667, 0.3565], ["H", 0.8333, 0.0, 0.3565], ["H", 0.6667, 0.1667, 0.3565], ["H", 0.8333, 0.5, 0.3565], ["H", 0.0, 0.8333, 0.3565], ["H", 0.0, 0.3333, 0.3565], ["Si", 0.0058, 0.5021, 0.001], ["Si", 0.1739, 0.8331, 0.0016], ["Si", 0.0083, 0.9959, 0.9991], ["Si", 0.1661, 0.3225, 0.9989], ["Si", 0.333, 0.6621, 0.9998], ["Si", 0.3377, 0.1616, 0.9997], ["Si", 0.5029, 0.4976, 0.9997], ["Si", 0.671, 0.8289, 0.9995], ["Si", 0.5076, 0.0043, 0.0003], ["Si", 0.6779, 0.3346, 0.9994], ["Si", 0.8438, 0.6656, 0.9993], ["Si", 0.8379, 0.1661, 0.0006], ["C", 0.1707, 0.6663, 0.0156], ["C", 0.3394, 0.9989, 0.0153], ["C", 0.1716, 0.1627, 0.0145], ["C", 0.334, 0.4942, 0.0133], ["C", 0.5043, 0.8323, 0.0128], ["C", 0.5057, 0.3311, 0.0125], ["C", 0.6725, 0.6637, 0.0136], ["C", 0.8391, 0.9977, 0.0126], ["C", 0.6731, 0.167, 0.0151], ["C", 0.8384, 0.4999, 0.015], ["C", 0.005, 0.8317, 0.0148], ["C", 0.0053, 0.333, 0.0139], ["Si", 0.1671, 0.6667, 0.0579], ["Si", 0.3342, 0.9998, 0.0577], ["Si", 0.1676, 0.1659, 0.0573], ["Si", 0.3327, 0.4983, 0.0568], ["Si", 0.5006, 0.8332, 0.0567], ["Si", 0.5009, 0.3328, 0.0567], ["Si", 0.6678, 0.666, 0.057], ["Si", 0.8344, 0.9994, 0.0568], ["Si", 0.6677, 0.1669, 0.0576], ["Si", 0.8339, 0.5001, 0.0576], ["Si", 0.0005, 0.833, 0.0575], ["Si", 0.0012, 0.3336, 0.0572], ["C", 0.1667, 0.5, 0.0717], ["C", 0.3333, 0.8333, 0.0717], ["C", 0.1667, 1.0, 0.0717], ["C", 0.3333, 0.3333, 0.0717], ["C", 0.5, 0.6667, 0.0717], ["C", 0.5, 0.1667, 0.0717], ["C", 0.6667, 0.5, 0.0717], ["C", 0.8333, 0.8333, 0.0717], ["C", 0.6667, 1.0, 0.0717], ["C", 0.8333, 0.3333, 0.0717], ["C", 0.0, 0.6667, 0.0717], ["C", 0.0, 0.1667, 0.0717], ["Si", 0.1667, 0.5, 0.1149], ["Si", 0.3333, 0.8333, 0.1149], ["Si", 0.1667, 1.0, 0.1149], ["Si", 0.3333, 0.3333, 0.1149], ["Si", 0.5, 0.6667, 0.1149], ["Si", 0.5, 0.1667, 0.1149], ["Si", 0.6667, 0.5, 0.1149], ["Si", 0.8333, 0.8333, 0.1149], ["Si", 0.6667, 1.0, 0.1149], ["Si", 0.8333, 0.3333, 0.1149], ["Si", 0.0, 0.6667, 0.1149], ["Si", 0.0, 0.1667, 0.1149], ["C", 0.1667, 0.6667, 0.1292], ["C", 0.3333, 0.0, 0.1292], ["C", 0.1667, 0.1667, 0.1292], ["C", 0.3333, 0.5, 0.1292], ["C", 0.5, 0.8333, 0.1292], ["C", 0.5, 0.3333, 0.1292], ["C", 0.6667, 0.6667, 0.1292], ["C", 0.8333, 0.0, 0.1292], ["C", 0.6667, 0.1667, 0.1292], ["C", 0.8333, 0.5, 0.1292], ["C", 0.0, 0.8333, 0.1292], ["C", 0.0, 0.3333, 0.1292], ["Si", 0.1667, 0.6667, 0.1723], ["Si", 0.3333, 0.0, 0.1723], ["Si", 0.1667, 0.1667, 0.1723], ["Si", 0.3333, 0.5, 0.1723], ["Si", 0.5, 0.8333, 0.1723], ["Si", 0.5, 0.3333, 0.1723], ["Si", 0.6667, 0.6667, 0.1723], ["Si", 0.8333, 0.0, 0.1723], ["Si", 0.6667, 0.1667, 0.1723], ["Si", 0.8333, 0.5, 0.1723], ["Si", 0.0, 0.8333, 0.1723], ["Si", 0.0, 0.3333, 0.1723], ["C", 1.0, 0.5, 0.1865], ["C", 0.1667, 0.8333, 0.1865], ["C", 0.0, 0.0, 0.1865], ["C", 0.1667, 0.3333, 0.1865], ["C", 0.3333, 0.6667, 0.1865], ["C", 0.3333, 0.1667, 0.1865], ["C", 0.5, 0.5, 0.1865], ["C", 0.6667, 0.8333, 0.1865], ["C", 0.5, 1.0, 0.1865], ["C", 0.6667, 0.3333, 0.1865], ["C", 0.8333, 0.6667, 0.1865], ["C", 0.8333, 0.1667, 0.1865], ["Si", 1.0, 0.5, 0.2297], ["Si", 0.1667, 0.8333, 0.2297], ["Si", 0.0, 0.0, 0.2297], ["Si", 0.1667, 0.3333, 0.2297], ["Si", 0.3333, 0.6667, 0.2297], ["Si", 0.3333, 0.1667, 0.2297], ["Si", 0.5, 0.5, 0.2297], ["Si", 0.6667, 0.8333, 0.2297], ["Si", 0.5, 1.0, 0.2297], ["Si", 0.6667, 0.3333, 0.2297], ["Si", 0.8333, 0.6667, 0.2297], ["Si", 0.8333, 0.1667, 0.2297], ["C", 0.1667, 0.6667, 0.2441], ["C", 0.3333, 0.0, 0.2441], ["C", 0.1667, 0.1667, 0.2441], ["C", 0.3333, 0.5, 0.2441], ["C", 0.5, 0.8333, 0.2441], ["C", 0.5, 0.3333, 0.2441], ["C", 0.6667, 0.6667, 0.2441], ["C", 0.8333, 0.0, 0.2441], ["C", 0.6667, 0.1667, 0.2441], ["C", 0.8333, 0.5, 0.2441], ["C", 0.0, 0.8333, 0.2441], ["C", 0.0, 0.3333, 0.2441], ["H", 0.1667, 0.6667, 0.2685], ["H", 0.3333, 0.0, 0.2685], ["H", 0.1667, 0.1667, 0.2685], ["H", 0.3333, 0.5, 0.2685], ["H", 0.5, 0.8333, 0.2685], ["H", 0.5, 0.3333, 0.2685], ["H", 0.6667, 0.6667, 0.2685], ["H", 0.8333, 0.0, 0.2685], ["H", 0.6667, 0.1667, 0.2685], ["H", 0.8333, 0.5, 0.2685], ["H", 0.0, 0.8333, 0.2685], ["H", 0.0, 0.3333, 0.2685], ["Be", 0.123, 0.6, 0.7306], ["Be", 0.0384, 0.6812, 0.8308], ["O", 0.3463, 0.9466, 0.9152], ["O", 0.3532, 0.2681, 0.8534], ["Be", 0.3486, 0.9893, 0.949], ["Be", 0.1862, 0.3927, 0.7199], ["O", 0.9584, 0.954, 0.8758], ["Ta", 0.4095, 0.2563, 0.8904], ["O", 0.097, 0.8626, 0.7647], ["Be", 0.622, 0.3825, 0.6935], ["O", 0.7078, 0.1777, 0.9136], ["Be", 0.9675, 0.1021, 0.7919], ["O", 0.0442, 0.8433, 0.9128], ["O", 0.4434, 0.0277, 0.8258], ["O", 0.6403, 0.3215, 0.8174], ["O", 0.505, 0.0187, 0.6628], ["Be", 0.8741, 0.5538, 0.8806], ["Be", 0.9908, 0.8062, 0.6771], ["Be", 0.7727, 0.1734, 0.7654], ["O", 0.9498, 0.7653, 0.7111], ["Ta", 0.0393, 0.3323, 0.8431], ["O", 0.1425, 0.3651, 0.6611], ["O", 0.5177, 0.455, 0.9006], ["Be", 0.8562, 0.4954, 0.9458], ["Be", 0.165, 0.0354, 0.7779], ["O", 0.6501, 0.8487, 0.6638], ["Be", 0.4475, 0.5059, 0.7986], ["Be", 0.8508, 0.3206, 0.9027], ["O", 0.4391, 0.0322, 0.7242], ["O", 0.0117, 0.5192, 0.9634], ["Ta", 0.5913, 0.6591, 0.9328], ["O", 0.8563, 0.6603, 0.6603], ["O", 0.6702, 0.8102, 0.9619], ["Be", 0.6492, 0.5688, 0.7738], ["Be", 0.9718, 0.4779, 0.7864], ["Be", 0.4771, 0.9131, 0.8442], ["Be", 0.9508, 0.6698, 0.7746], ["O", 0.3208, 0.1384, 0.9621], ["O", 0.8333, 0.3517, 0.7692], ["Be", 0.7661, 0.4294, 0.7448], ["O", 0.5031, 0.5049, 0.9622], ["Be", 0.3377, 0.2945, 0.6905], ["Be", 0.903, 0.8264, 0.898], ["Be", 0.6863, 0.1781, 0.9481], ["Be", 0.5741, 0.145, 0.7422], ["O", 0.5444, 0.8727, 0.8078], ["O", 0.2368, 0.7466, 0.7156], ["O", 0.188, 0.2433, 0.7077], ["O", 0.8185, 0.0835, 0.7849], ["Be", 0.1886, 0.7907, 0.7795], ["O", 0.1337, 0.2737, 0.9617], ["O", 0.9726, 0.4871, 0.6614], ["Be", 0.9892, 0.2599, 0.9458], ["Be", 0.6598, 0.2787, 0.7847], ["O", 0.1797, 0.999, 0.7095], ["O", 0.8043, 0.1431, 0.6632], ["Be", 0.6743, 0.727, 0.8297], ["Be", 0.5385, 0.1891, 0.8381], ["O", 0.4918, 0.4674, 0.7617], ["O", 0.7947, 0.5978, 0.7584], ["O", 0.1705, 0.6248, 0.9128], ["Be", 0.1243, 0.4681, 0.9013], ["O", 0.6188, 0.604, 0.8058], ["O", 0.8531, 0.4724, 0.9105], ["O", 0.3005, 0.1846, 0.6633], ["O", 0.7957, 0.8861, 0.8226], ["O", 0.2065, 0.3712, 0.7553], ["Be", 0.1787, 0.1362, 0.947], ["Be", 0.3765, 0.8651, 0.7328], ["O", 0.2201, 0.1453, 0.9099], ["O", 0.3294, 0.6906, 0.6631], ["O", 0.1796, 0.4366, 0.8708], ["O", 0.0663, 0.6153, 0.7633], ["Be", 0.6452, 0.5875, 0.8766], ["O", 0.6045, 0.3076, 0.7516], ["O", 0.1823, 0.8441, 0.9638], ["Be", 0.1844, 0.2114, 0.7467], ["O", 0.7502, 0.7033, 0.9069], ["O", 0.372, 0.5986, 0.7819], ["O", 0.8364, 0.1761, 0.9631], ["O", 0.0087, 0.1447, 0.8296], ["O", 0.0267, 0.6575, 0.8654], ["Ta", 0.6431, 0.0236, 0.6901], ["O", 0.062, 0.0938, 0.7678], ["Be", 0.0744, 0.8742, 0.7297], ["O", 0.0838, 0.4567, 0.7129], ["O", 0.3594, 0.8461, 0.7704], ["Be", 0.7157, 0.951, 0.8048], ["Be", 0.2398, 0.7525, 0.6806], ["Be", 0.1171, 0.9932, 0.8889], ["Be", 0.1453, 0.0875, 0.6862], ["Be", 0.1686, 0.6195, 0.948], ["O", 0.4941, 0.5306, 0.6619], ["O", 0.4765, 0.3355, 0.7073], ["O", 0.228, 0.0769, 0.8104], ["O", 0.1698, 0.8004, 0.8146], ["O", 0.5135, 0.0394, 0.9634], ["O", 0.5341, 0.1868, 0.8746], ["O", 0.8747, 0.6698, 0.9619], ["O", 0.3166, 0.1748, 0.7524], ["Be", 0.4861, 0.9823, 0.7941], ["Be", 0.8006, 0.6436, 0.7216], ["O", 0.3397, 0.7842, 0.8604], ["O", 0.1471, 0.8083, 0.6625], ["O", 0.5969, 0.9596, 0.8695], ["Ta", 0.5206, 0.6705, 0.6935], ["O", 0.0326, 0.9863, 0.9615], ["Be", 0.467, 0.3227, 0.7449], ["Be", 0.8394, 0.5074, 0.6744], ["Ta", 0.2197, 0.8, 0.888], ["O", 0.7162, 0.1456, 0.7241], ["O", 0.6668, 0.6702, 0.7136], ["O", 0.7466, 0.541, 0.8596], ["Be", 0.4199, 0.7556, 0.7874], ["Be", 0.753, 0.4811, 0.828], ["Be", 0.2751, 0.2299, 0.8217], ["O", 0.212, 0.9597, 0.8653], ["O", 0.3627, 0.5412, 0.717], ["Be", 0.3218, 0.0781, 0.7264], ["O", 0.0128, 0.9747, 0.6636], ["O", 0.53, 0.8463, 0.7137], ["O", 0.2952, 0.3751, 0.81], ["O", 0.6039, 0.1119, 0.776], ["Be", 0.9176, 0.9867, 0.8451], ["O", 0.6789, 0.3653, 0.6616], ["O", 0.7126, 0.3423, 0.9624], ["Be", 0.0295, 0.8319, 0.9488], ["Be", 0.5549, 0.7949, 0.878], ["Be", 0.6046, 0.088, 0.8887], ["O", 0.075, 0.4324, 0.8048], ["Be", 0.216, 0.4342, 0.7889], ["O", 0.9091, 0.5735, 0.8087], ["Be", 0.2507, 0.9636, 0.8294], ["Be", 0.3725, 0.5061, 0.7518], ["O", 0.5985, 0.6936, 0.8602], ["O", 0.3087, 0.6495, 0.9636], ["Be", 0.0609, 0.4263, 0.6789], ["O", 0.8803, 0.3163, 0.8615], ["O", 0.9996, 0.3323, 0.916], ["O", 0.7768, 0.4816, 0.7089], ["O", 0.4945, 0.7231, 0.9102]]}, "definitions": "The barrier for holes is the channel's valence edge less the insulator's, and that for electrons is the insulator's conduction edge less the channel's. By our own rule, the glass's valence edge passes over one filled level for every 20 anions, which in oxides usually puts it 0.2 to 0.7 eV under the highest, and with nitrogen can put it further. Its conduction edge passes over up to as many empty levels that are spread over fewer than ten atoms.", "run_times": ["r²SCAN and HSE06 on the channel's crystal (8 atoms): 8 s on 16 vCPUs (Intel Xeon).", "melt, quench and vibrations of the glass with PET-MAD, 6 runs (139 atoms): 3,179 to 5,063 s each on 4 vCPUs (AMD EPYC).", "r²SCAN relaxation of the glass in the DFT code, 6 runs (139 atoms): 66 to 471 s each on 16 vCPUs (AMD EPYC, Intel Xeon).", "levels of the glass in the DFT code, once with HSE06 and twice with dielectric-dependent PBE0, 6 runs (139 atoms): 142 to 279 s each on 16 vCPUs (AMD EPYC, Intel Xeon).", "melt and quench of the insulator on the channel with PET-MAD, 10 runs (309 atoms): 1,184 to 1,861 s each on 16 vCPUs (AMD EPYC, Intel Xeon).", "r²SCAN relaxation of the stack in the DFT code, 10 runs (405 atoms): 203 to 634 s each on 16 vCPUs (Intel Xeon)."]}